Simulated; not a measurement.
{"formula": "K9Eu3Si12O32F2", "space_group": "P-1", "property": "relaxed structure and formation energy", "method": {"name": "r²SCAN", "program": "dft", "known_error": "On oxides and halides in our tests, it missed measured formation enthalpies by 0.07 eV per atom and volumes by 1% on average. Its competing phases and elements may have used any of our builds. Put on one zero, their energies agreed within 0.13 meV per atom in nine of ten, but about one magnetic run in fifty ended in another state."}, "notes": ["A learned potential took the relaxation's first steps, and DFT finished it. No distortion of lower symmetry was looked for, except any that an order of spins or orbitals brings, so the crystal may be unstable against one.", "The hull is built from a list of measured and predicted phases of these elements, in the same method. Most of those were relaxed by a learned potential and then loosely by DFT, which in a few left the potential's cell as it was.", "A label such as K1 counts that element's sites, in the structure's order.", "Our list of phases has no other structure of this formula, so none was compared.", "r²SCAN puts Eu's filled 4f levels too high, which narrows the gap of a compound of divalent Eu or closes it, and its volume can be 5% too small. It also binds trivalent Eu too weakly, by about 0.6 eV for each Eu atom beyond its usual error, in our test against measurement.", "Beside the open 4f shell of trivalent Ce, Eu or Yb, the gap in r²SCAN usually opens at the 4f levels, and was 4 to 8 times too narrow in our tests on five oxides.", "r²SCAN can choose the wrong magnetic order, or give one to a crystal that really has none."], "caution": "Some of these results are doubtful; see the notes after them.", "values": {"formation_energy_eV_per_atom": -2.934, "energy_above_hull_meV_per_atom": 0, "cohesive_energy_eV_per_atom": 5.74, "band_gap_eV": 0.83, "gap_is_direct": false, "least_direct_gap_eV": 0.85, "density_g_per_cm3": 3.16, "volume_Å3_per_atom": 15.35, "magnetic_order": "ferrimagnetic", "kind_of_order_is_decided_in_this_method": false, "net_moment_μB_per_formula_unit": 6.0, "dimensions_of_bonding": 3, "is_polar": false, "nearest_neighbours_Å": {"Si–O": 1.58, "Eu–O": 2.26, "K–F": 2.57, "K–O": 2.75}, "neighbours": {"K1": "2 F at 2.68 Å and 6 O (2 at 2.90, 2 at 3.17 and 2 at 3.35 Å) [2 more O at 3.64 Å]", "K2": "1 F at 2.57 Å, 8 O at 2.75 to 3.45 Å, 1 Si at 3.33 Å and 2 K at 3.44 and 3.53 Å [2 more O at 3.79 to 3.89 Å]", "K3 and K4": "1 F at 2.57 to 2.62 Å and 6 O at 2.77 to 3.40 Å [more O from 3.36 Å]", "K5": "8 O at 2.77 to 3.33 Å and 1 Si at 3.33 Å [2 more O at 3.65 to 3.70 Å]", "Eu1 and Eu2": "6 O at 2.26 to 2.40 Å [more O from 3.17 Å]", "Si1, Si2, Si3, Si4, Si5 and Si6": "4 O at 1.58 to 1.67 Å [SiO₄ tetrahedron, angles 102 to 114°]", "O1, O10, O11, O12, O13 and O14": "1 Si at 1.58 to 1.60 Å, 1 Eu at 2.26 to 2.33 Å and 2 K at 2.77 to 2.93 Å", "O2 and O6": "2 Si at 1.63 to 1.67 Å (137 to 145° apart) and 1 K at 2.90 to 2.92 Å", "O3": "1 Si at 1.61 Å, 2 Eu at 2.36 and 2.40 Å and 1 K at 3.33 Å", "O4, O9 and O16": "2 Si at 1.63 to 1.66 Å (127 to 142° apart) and 2 K at 3.00 to 3.35 Å", "O5": "1 Si at 1.58 Å, 1 Eu at 2.35 Å and 3 K (1 at 2.75, 1 at 2.97 and 1 at 3.23 Å)", "O7": "2 Si at 1.64 Å (130° apart) and 2 K at 2.90 and 3.35 Å", "O8": "2 Si at 1.61 and 1.62 Å (174° apart) and 2 K at 3.29 and 3.45 Å", "O15": "2 Si at 1.65 and 1.66 Å (134° apart) and 3 K (1 at 3.24, 1 at 3.40 and 1 at 3.43 Å)", "F": "4 K (2 at 2.57, 1 at 2.62 and 1 at 2.68 Å)"}, "shortest_distances_of_other_pairs_Å": {"Si–Si": 2.97, "Eu–Si": 3.44, "K–Eu": 3.79, "Eu–Eu": 3.82}, "lowest_mixture_of_other_formulas": [{"formula": "K2EuSi4O10F", "space_group": "P2_1/m", "share_of_atoms": 0.621, "formation_energy_eV_per_atom": -3.023, "structure_is_from": "the Materials Project"}, {"formula": "K3EuSi2O7", "space_group": "P6_3/mmc", "share_of_atoms": 0.224, "formation_energy_eV_per_atom": -2.781, "structure_is_by_analogy": true}, {"formula": "K2Si2O5", "space_group": "P2_1/c", "share_of_atoms": 0.155, "formation_energy_eV_per_atom": -2.738, "structure_is_by_analogy": true}], "energy_above_that_mixture_meV_per_atom": -9}, "measured": ["Measured at an unlisted temperature: a = 6.898 Å, b = 11.380 Å, c = 11.496 Å, α = 87.61°, β = 89.47° and γ = 80.16° (Tang et al., Inorganic Chemistry, 2008; COD 4306090). The relaxed volume is 0.2% larger. In the measured cell, the relaxed fractional coordinates put every atom within 0.08 Å of its measured place.", "Measured: volume 15.32 Å³/atom (296 K, diffraction)."], "structure": {"cell": {"a": 6.902, "b": 11.407, "c": 11.489, "alpha": 87.64, "beta": 89.81, "gamma": 80.11}, "sites": [["K", "1a", 0, 0, 0], ["K", "2i", 0.2285, 0.3855, 0.9817], ["K", "2i", 0.3265, 0.1939, 0.2217], ["K", "2i", 0.3314, 0.1515, 0.7864], ["K", "2i", 0.485, 0.6702, 0.4883], ["Eu", "1f", 0.5, 0, 0.5], ["Eu", "2i", 0.0144, 0.5138, 0.6648], ["Si", "2i", 0.0507, 0.2316, 0.5113], ["Si", "2i", 0.1559, 0.9112, 0.3026], ["Si", "2i", 0.1644, 0.8623, 0.6907], ["Si", "2i", 0.1905, 0.6962, 0.1608], ["Si", "2i", 0.2197, 0.6653, 0.8832], ["Si", "2i", 0.4825, 0.4852, 0.2589], ["O", "2i", 0.0007, 0.6502, 0.2104], ["O", "2i", 0.011, 0.7912, 0.6255], ["O", "2i", 0.0255, 0.3742, 0.5174], ["O", "2i", 0.0455, 0.9933, 0.7254], ["O", "2i", 0.0459, 0.6014, 0.8434], ["O", "2i", 0.1172, 0.8173, 0.4069], ["O", "2i", 0.1895, 0.8375, 0.1822], ["O", "2i", 0.2144, 0.6848, 0.0214], ["O", "2i", 0.2189, 0.7958, 0.8186], ["O", "2i", 0.266, 0.1624, 0.5429], ["O", "2i", 0.311, 0.422, 0.3124], ["O", "2i", 0.3413, 0.5144, 0.6512], ["O", "2i", 0.3414, 0.9705, 0.3286], ["O", "2i", 0.3579, 0.8712, 0.6195], ["O", "2i", 0.3987, 0.6259, 0.2182], ["O", "2i", 0.437, 0.5827, 0.8618], ["F", "2i", 0.2448, 0.1586, 0.0044]], "relaxed_in": "r²SCAN", "before_relaxation": {"source": "a measured one from the Crystallography Open Database", "space_group": "P-1", "cell": {"a": 6.898, "b": 11.38, "c": 11.496, "alpha": 87.61, "beta": 89.47, "gamma": 80.16}, "sites": [["K", "1a", 0, 0, 0], ["K", "2i", 0.2362, 0.3851, 0.9832], ["K", "2i", 0.3304, 0.1918, 0.2214], ["K", "2i", 0.3323, 0.1538, 0.7867], ["K", "2i", 0.4818, 0.6695, 0.4886], ["Eu", "1f", 0.5, 0, 0.5], ["Eu", "2i", 0.0141, 0.5147, 0.6649], ["Si", "2i", 0.0529, 0.2331, 0.5109], ["Si", "2i", 0.1575, 0.9096, 0.3035], ["Si", "2i", 0.1615, 0.8613, 0.6892], ["Si", "2i", 0.1884, 0.6961, 0.1593], ["Si", "2i", 0.2154, 0.6673, 0.8829], ["Si", "2i", 0.4829, 0.485, 0.2567], ["O", "2i", 0.0003, 0.649, 0.2097], ["O", "2i", 0.0128, 0.7866, 0.6253], ["O", "2i", 0.0273, 0.3758, 0.5178], ["O", "2i", 0.0381, 0.991, 0.7234], ["O", "2i", 0.0415, 0.6041, 0.8432], ["O", "2i", 0.1133, 0.8164, 0.4069], ["O", "2i", 0.187, 0.8366, 0.1838], ["O", "2i", 0.2068, 0.6896, 0.0202], ["O", "2i", 0.2163, 0.7963, 0.8171], ["O", "2i", 0.2685, 0.1641, 0.539], ["O", "2i", 0.3122, 0.4215, 0.3106], ["O", "2i", 0.3427, 0.5107, 0.6542], ["O", "2i", 0.3452, 0.9652, 0.3303], ["O", "2i", 0.3535, 0.8722, 0.618], ["O", "2i", 0.3963, 0.6241, 0.2122], ["O", "2i", 0.4315, 0.5842, 0.8622], ["F", "2i", 0.2535, 0.1568, 0.0043]]}}, "notes_on_the_results": {"notes": ["The lowest orders that were compared lie within 1 meV per magnetic atom of each other, so in this method the crystal would order only below about 10 K, if at all, unless other pairs of spins couple more strongly.", "Through its 6 O, Eu1 shares corners with 6 Si. Through its 6 O, Eu2 shares an edge with 1 Eu, and corners with 6 Si. Through its 4 O, Si1 shares corners with 3 Eu and 2 Si (Si–O–Si 137 to 145°). Through their 4 O, Si2 to Si5 each share corners with 1 Eu and 3 Si (Si–O–Si 127 to 174°). Through its 4 O, Si6 shares corners with 2 Eu and 2 Si (Si–O–Si 127 to 134°). That count leaves out K and F.", "The formation energy is relative to bcc K, distorted bcc Eu (antiferromagnetic in r²SCAN), diamond Si, O₂ molecules and F₂ molecules.", "The K₂Si₂O₅ in the mixture lies 4 meV per atom below a measured form, which is in space group Cc (COD 2003026).", "The relaxed crystal is itself among the listed phases, one from the Materials Project, and the Materials Project or the COD lists a sample in its space group.", "Its Eu has a moment of about 6 μB, which marks it as trivalent, or nearly so. The real trivalent ion has no moment in its ground state, since its orbital moment, which is left out here, cancels its spin. r²SCAN also puts its one empty majority-spin 4f level at or just above the Fermi level, which closes any real gap or makes it far too narrow.", "The magnetic order is undecided, since the lowest states are too close to rank with confidence.", "The band gap is indirect, from Γ to the zone-boundary point k = (0.5, 0.5, 0.5). Both edges of the gap belong to the majority spin. The least direct gap within one spin lies at Γ. Here k is in the reciprocal axes of the conventional cell."]}, "run_times": {"relaxation_and_ground_state": ["The learned potential PET-OMat, first guess at the structure, which DFT may not use (58 atoms): 27 s on 4 vCPUs (AMD EPYC).", "r²SCAN single point, 26 runs (spin-polarised): from 23 s (58 atoms, 18 k-points, light settings) to 3.1 min (116 atoms, 24 k-points) on 16 vCPUs (AMD EPYC), summing to 23 min.", "r²SCAN relaxation (58 atoms, 24 k-points, spin-polarised, 7 steps): 1.7 min on 16 vCPUs (AMD EPYC).", "r²SCAN single point with band energies, 2 runs (58 atoms, 48 k-points, spin-polarised): 3.6 min (bands at 45 k-points) and 5.0 min (bands at 106 k-points) on 16 vCPUs (AMD EPYC).", "Together these used 8.8 vCPU-hours."]}}